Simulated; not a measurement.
{"formula": "AuAlS2", "space_group": "P6_3/mmc", "property": "refractive index and optical absorption", "method": {"name": "r²SCAN by independent particles, moved to HSE06's gap, without excitons, local fields, phonons or spin–orbit coupling", "program": "dft", "known_error": "In our tests on 54 crystals with direct gaps over 1.2 eV, it missed the refractive index measured below the gap by 3% on average, while Abbe numbers were about a quarter too high, and absorption near the edge was often only half the measured."}, "notes": ["If p, d or f levels of Au form a band edge, spin–orbit coupling mixes them, which can brighten a weak or forbidden transition, though not one that parity forbids, and can shrink the spread between polarisations.", "The onsets share the error of HSE06's gap. In our tests on 150 semiconductors to which it gave 1 to 4 eV, HSE06 missed the measured gap by 0.3 eV on average, and was up to about 1 eV too narrow in ionic ones.", "The remaining notes are on the crystal's structure and ground state.", "The gap in r²SCAN is typically 20 to 30% too narrow, by our tests."], "caution": "Some of these results are doubtful; see the notes after them.", "structure": {"cell": {"a": 3.541, "c": 14.285}, "sites": [["Au", "2c", "1/3", "2/3", 0.25], ["Al", "2a", 0, 0, 0], ["S", "4f", "1/3", "2/3", 0.089]], "relaxed_in": "r²SCAN", "starting_structure": "a calculated one, made by putting other elements into a structure from the Materials Project or the Crystallography Open Database and relaxing it with the learned potential PET-OMat"}, "values": {"refractive_index_at_long_wavelengths": 2.63, "electronic_permittivity": 6.9, "refractive_index_at_589_nm": 2.8, "refractive_index_at_589_nm_by_polarisation": {"across c": 2.71, "along c": 2.98}, "birefringence_at_long_wavelengths": 0.287, "birefringence_at_589_nm": 0.268, "abbe_number": null, "onset_of_direct_absorption_at_1_per_μm_eV": 2.91, "onset_above_band_gap_eV": 0.47, "onset_of_direct_absorption_at_10_per_μm_eV": 3.25, "direct_absorption_at_589_nm_per_μm": 0, "efficiency_of_an_ideal_solar_cell_0.5_μm_thick_by_direct_absorption_percent": 4.7}, "ground_state": {"method": "r²SCAN", "program": "dft", "energy_above_hull_meV_per_atom": 0, "magnetic_order": "none"}, "notes_on_the_results": {"notes": ["Every transition is moved up by 0.50 eV, which makes the least direct gap 2.72 eV, as in HSE06. The band gap in HSE06 is 2.44 eV, and without phonons nothing is absorbed between the two.", "The transition across r²SCAN's least direct gap, at M, is forbidden or nearly so: its Kane energy 2|p|²/m is under 0.01 eV. The first transition at that point whose mean Kane energy is 1 eV or more lies 0.30 eV higher.", "Some polarisation reaches 1 per μm at 2.89 eV, and at 3.30 eV all of them do, a spread of 0.41 eV. By axis, it is first reached at 2.89 eV across c and 3.30 eV along c.", "Up to 10 eV, the mean ε₂, smoothed, has peaks of 9.8 at 5.3 eV, 9.3 at 6.9 eV and 8.6 at 8.0 eV.", "The mean index rises by 0.1640 from 656 to 486 nm, for an Abbe number of 11.0, which doesn't count, since the crystal absorbs at or near those wavelengths.", "Sunlight (AM1.5G) offers 7.0 mA/cm² above the band gap of 2.44 eV, of which a film 500 nm thick on a mirror, with no reflection at its front, absorbs 2.4 by direct transitions. With only the radiative loss of a perfect absorber with that gap, a film's efficiency would be 4.7%.", "Spin–orbit coupling, which is left out, narrows the least direct gap by 0.18 eV, and may move the onsets by as much."]}, "run_times": {"this_property": ["HSE06 single point with band energies (8 atoms, 98 k-points, bands at 6 k-points): 24 s on 16 vCPUs (AMD EPYC).", "r²SCAN single point with independent-particle optics, 2 runs (8 atoms, 128 k-points): 7 s (1 k-point for the optics, 14 empty bands) and 1.9 min (31 empty bands) on 4 vCPUs (AMD EPYC).", "Together these used 14 vCPU-minutes."]}}